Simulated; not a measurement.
{"material": "amorphous Si₅₄Y₄₀B₆ oxynitride with 35% N", "nominal_atomic_percent": {"B": 2.39, "N": 21.04, "O": 39.07, "Si": 21.54, "Y": 15.96}, "how_its_cells_were_made": "The learned potential PET-MAD-S 1.6 cooled 6 melts of about 101 atoms (starting temperature 4000 to 4500 K) at 110 to 120 K/ps, with its pressure corrected to DFT's, to 45% of their starting temperature, and then to 300 K in a few ps. VASP, in r²SCAN+rVV10 without spin, then relaxed each glass's atoms and volume at 0 K. Springs kept the hot anions from pairing. So fast a quench leaves more disorder than a real glass has, and the composition may really crystallise or unmix.", "cell": "Number 6 of 6. One cell's values scatter about the glass's.", "atoms_in_the_cell": {"B": 3, "N": 21, "O": 39, "Si": 21, "Y": 16}, "structure": {"method": "A learned potential's quench, last relaxed in r²SCAN+rVV10 by our DFT code.", "cubic_cell_side_angstrom": 10.864, "positions_angstrom": {"B": [[9.01, 9.16, 1.57], [2.39, 9.1, 1.45], [3.81, 0.12, 5.04]], "N": [[3.08, 8.93, 2.65], [10.73, 4.39, 8.74], [9.72, 7.55, 8.5], [4.41, 7.19, 10.37], [6.03, 9.28, 3.88], [8.11, 6.24, 2.13], [9.52, 8.77, 2.95], [6.16, 2.77, 10.71], [3.67, 4.85, 3.82], [3.59, 4.98, 1.12], [0.05, 9.72, 9.85], [5.46, 9.42, 9.55], [3.86, 7.84, 4.72], [5.99, 4.37, 2.65], [5.21, 9.41, 1.47], [6.92, 5.34, 0.11], [1.03, 8.0, 4.37], [4.36, 0.83, 10.75], [4.71, 4.68, 9.34], [0.96, 9.04, 1.57], [9.28, 8.06, 0.48]], "O": [[4.63, 2.26, 8.36], [4.32, 4.4, 6.59], [9.11, 8.86, 5.44], [0.91, 3.68, 0.38], [6.41, 7.33, 8.26], [2.18, 5.86, 9.78], [9.97, 3.33, 6.01], [6.79, 0.84, 9.19], [0.01, 6.57, 2.21], [9.55, 10.53, 1.17], [4.31, 1.12, 4.23], [7.38, 4.1, 8.52], [7.61, 9.36, 1.58], [1.04, 0.71, 0.91], [8.25, 3.28, 1.86], [6.57, 0.85, 2.22], [1.18, 9.49, 7.59], [0.29, 2.67, 3.26], [9.68, 6.08, 6.09], [9.14, 4.74, 4.09], [9.78, 5.32, 0.19], [2.92, 9.39, 0.16], [8.25, 0.21, 4.15], [10.74, 0.01, 4.27], [3.91, 7.94, 7.79], [0.91, 4.98, 4.78], [5.16, 6.93, 2.45], [1.57, 0.93, 8.94], [8.17, 9.61, 9.53], [6.86, 10.02, 7.14], [2.42, 3.81, 8.25], [9.49, 2.69, 10.23], [6.76, 6.37, 5.63], [7.09, 2.6, 5.23], [4.53, 10.48, 6.06], [10.06, 0.6, 7.82], [2.78, 2.35, 2.0], [1.49, 6.32, 7.42], [2.55, 10.4, 4.75]], "Si": [[9.43, 9.96, 4.26], [9.51, 8.64, 9.71], [1.38, 5.08, 8.5], [0.49, 10.73, 8.45], [6.42, 10.1, 2.42], [4.55, 5.33, 2.47], [2.52, 8.78, 4.27], [5.03, 7.83, 8.98], [10.46, 4.02, 10.38], [0.2, 10.25, 0.59], [4.52, 10.01, 0.06], [6.35, 4.25, 9.86], [3.77, 5.63, 10.45], [5.4, 1.65, 9.7], [6.84, 10.11, 8.74], [4.06, 3.79, 8.06], [9.51, 6.51, 1.22], [0.26, 8.1, 2.86], [4.68, 8.41, 3.09], [7.37, 4.72, 1.67], [10.26, 4.76, 5.27]], "Y": [[10.78, 8.01, 6.57], [8.05, 1.55, 0.53], [2.78, 5.9, 5.48], [8.37, 6.92, 4.25], [2.26, 2.04, 10.59], [2.09, 8.1, 9.13], [9.36, 2.63, 7.96], [6.4, 0.55, 5.31], [1.5, 0.95, 3.15], [5.87, 4.38, 5.0], [1.67, 4.26, 2.53], [8.18, 6.1, 7.84], [9.08, 2.46, 3.94], [4.9, 2.35, 2.02], [6.57, 7.52, 0.65], [5.54, 8.35, 6.14]]}}, "density": {"method": "The volume that VASP's r²SCAN+rVV10 gave after the learned potential's quench.", "known_error": "It was 4% from the measured density (root mean square) in 45 oxide glasses and dense films.", "g_per_cm3": 3.84}, "thermal_conductivity": {"method": "Calculated by the harmonic theory of Allen and Feldman, in r²SCAN+rVV10 without spin, by our plane-wave PAW DFT code. That relaxed the cell's atoms again at its volume, to 0.003 eV/Å, and found its force constants by perturbation theory, at 500 eV and Γ. They were interpolated to 4×4×4 wavevectors, with the long-ranged forces of the Born charges. A mode's diffusivity sums its couplings to the others by the heat flux, and we gave that sum's delta function a Gaussian's standard deviation of 1.4 meV, which is four spacings of the lower half of the modes. The modes have Bose–Einstein statistics, and the structure is frozen at every temperature. Anharmonicity, the long free paths of sound waves, any electrons' heat and a film's interfaces are left out.", "known_error": "It usually reads low, and it failed its check on films. For about 55 bulk oxide glasses at room temperature, it gave a median 0.8 of the measured value, and 0.65 to 1.1 for eight in ten. About a quarter of those were measured as diffusivities, which we multiplied by our own heat capacities. For 19 oxide and nitride films the median was 0.8 too, but that range was 0.5 to 1.6, and it predicted the changes between one laboratory's films no better than assuming none. In–Zn and In–Ga–Zn oxides read 0.45 to 0.75, and no oxide of Hf or Zr could be checked. Other temperatures are nearly unchecked, and the cold values can be much lower still, as Si₃N₄'s was at 100 K.", "cautions": ["Some of these results are doubtful; see the notes after them."], "at_300_k_w_per_m_k": 0.77, "along_x_y_and_z_at_300_k_w_per_m_k": [0.875, 0.797, 0.64], "by_temperature_w_per_m_k": {"100 K": 0.39, "150 K": 0.537, "200 K": 0.64, "250 K": 0.715, "300 K": 0.77, "400 K": 0.845, "500 K": 0.89, "600 K": 0.918}, "notes_on_the_results": {"cautions": ["In this cell, some interpolated modes away from Γ are imaginary, and are left out.", "In this cell, halving or doubling the Gaussian changes the value at 100 K by 10%."]}}, "dielectric_response": {"method": "Perturbation theory in r²SCAN+rVV10 by our DFT code, on a shifted 2×2×2 mesh, with the ions' part from the harmonic modes at Γ. One soft mode can dominate that part in a cell.", "known_error": "These weren't themselves checked against measurements. In 356 oxide cells both constants were a median 2% above those of a method in VASP, whose static constant erred by about 25% against measured oxides. That one was 1.6 to 1.8 times too high for five of nine films with much La or Zr, and only 0.4 to 0.6 of the four highest measured constants, those of Nb₂O₅, SrTa₂O₆, LaLuO₃ and a bismuth borate.", "electronic_dielectric_constant": 3.57, "static_dielectric_constant": 12.9, "mean_born_charges_e": {"B": 2.12, "N": -2.39, "O": -2.11, "Si": 3.18, "Y": 3.69}}, "run_times": ["r²SCAN+rVV10 relaxation, perturbation theory with a field and Allen–Feldman sums in our DFT code (100 atoms): 483 s on 16 vCPUs (AMD EPYC)."]}